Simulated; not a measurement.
{"formula": "HoMg2", "space_group": "P6_3/mmc", "property": "plasma frequency and Fermi velocity", "method": {"name": "r²SCAN", "program": "Our DFT code and BoltzTraP2 26.3.1", "known_error": "In our tests on 28 metals, its plasma frequencies missed the measured ones by 13% in the median and were mostly too high, most of all in the magnets Fe and FeSn, at 1.7 and 2.6 times the measured."}, "notes": ["BoltzTraP2 interpolated the bands from 910 irreducible k-points. The sums over the Fermi surface are at 300 K, without spin–orbit coupling. The plasma frequency is Drude's, unscreened. All electrons are taken to have one mean free path λ, which isn't calculated. Correlations that make electrons heavier are left out.", "The remaining notes are on the crystal's structure and ground state.", "Ho is calculated as trivalent, with its 4f electrons held in the core, so their moment and levels are left out. Its PAW file is pslibrary's, regenerated with an added f projector that was set by agreement with VASP."], "structure": {"cell": {"a": 6.02, "c": 9.766}, "sites": [["Ho", "4f", "1/3", "2/3", 0.0644], ["Mg", "2a", 0, 0, 0], ["Mg", "6h", 0.8291, 0.6582, 0.25]], "relaxed_in": "r²SCAN", "starting_structure": "a calculated one from the Materials Project"}, "values": {"plasma_frequency_eV": 3.32, "rms_fermi_velocity_1e5_m_per_s": 3.52, "resistivity_times_mean_free_path_1e-16_ohm_m2": 16.4, "lowest_plasma_frequency_eV": 3.12, "highest_plasma_frequency_eV": 3.41, "resistivity_times_mean_free_path_along_best_axis_1e-16_ohm_m2": 15.6, "resistivity_times_mean_free_path_along_worst_axis_1e-16_ohm_m2": 18.1}, "ground_state": {"method": "r²SCAN", "program": "our DFT code", "energy_above_hull_meV_per_atom": 0, "magnetic_order_without_4f_moments": "none"}, "notes_on_the_results": {"notes": ["The plasma frequency is 3.41 eV in the ab plane and 3.12 along c, with a root mean square of 3.32. On their own k-mesh, these sums have 0.87 states per eV and atom at the Fermi level.", "The resistivity times λ is 15.6 × 10⁻¹⁶ Ω m² in the ab plane and 18.1 along c, with a harmonic mean of 16.4."]}, "run_times": {"this_property": ["Our DFT code, r²SCAN single point with band energies (12 atoms, 196 k-points, bands at 30 k-points): 23 s on 4 vCPUs (AMD EPYC).", "Our DFT code, r²SCAN single point with band energies, 8 runs (12 atoms, 196 k-points): from 7 s (bands at 64 k-points) to 40 s (bands at 910 k-points) on 16 vCPUs (AMD EPYC), summing to 2.3 min.", "BoltzTraP2, band interpolation and Boltzmann transport, 5 runs (12 atoms, 11 bands): from 4 s (30 irreducible k-points) to 16 s (910 irreducible k-points) on 4 vCPUs (Intel Xeon), summing to 40 s.", "Together these used 41 vCPU-minutes."]}}